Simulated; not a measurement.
{"formula": "In2SeS", "space_group": "P3m1", "property": "point defect", "of": {"defect": "S vacancy"}, "method": {"name": "r²SCAN+rVV10 supercell at one k-point, searched from several starting structures in PBEsol, corrected for its size, and set against HSE06's band edges", "program": "VASP 6.6.1, with our DFT code for the band edges and the permittivity, and pydefect 0.10.1 for the correction", "known_error": "Seven anion vacancies' levels were 0.6 eV from measured ones on average; formation energies were 0.5 eV off for Schottky and Frenkel pairs, nearly all in halides, and a like calculation of neutral oxygen vacancies was 0.8 eV off."}, "notes": ["Charges from +2 to −2 were calculated, in a supercell of 48 atoms whose images lie 12.2 Å apart. There, at one mean-value k-point, away from Γ, VASP relaxed 16 defect structures with PBEsol, and then, with r²SCAN+rVV10, the best at each charge that the defect held. A relaxation stops, often at its first step in the second functional, once it is predicted to gain under 4 meV more in the first or 8 meV in the second, and that gain is counted. One that runs out of steps may have up to 50 meV left. The size correction (after Kumagai and Oba) uses a static permittivity of 6.2 to 11.2 by axis."], "caution": "Some of these results are doubtful; see the notes after them.", "structure": {"cell": {"a": 4.01, "c": 9.244}, "sites": [["In", "1a", 0, 0, 0], ["In", "1b", "1/3", "2/3", 0.4262], ["Se", "1a", 0, 0, 0.5609], ["S", "1b", "1/3", "2/3", 0.1664]], "relaxed_in": "r²SCAN+rVV10", "starting_structure": "a calculated one from the Alexandria database"}, "values": {"stable_charges": null, "transition_levels": null, "formation_energy_with_fermi_level_at_valence_band_top_eV": null, "formation_energy_with_fermi_level_in_mid_gap_eV": null}, "ground_state": {"method": "r²SCAN+rVV10", "program": "our DFT code", "energy_above_hull_meV_per_atom": 159, "magnetic_order": "none"}, "notes_on_the_results": {"notes": ["The band edges are HSE06's, by our DFT code, 1.0 eV apart. Aligned by the mean electrostatic potential, HSE06's valence-band top lies 0.11 eV below r²SCAN+rVV10's, and its conduction-band bottom 0.20 eV above r²SCAN+rVV10's, whose gap is 0.74 eV with the supercell's settings. Unless it is said below, a deep level stays put while those edges move, so its depth changes by that edge's shift.", "The defect's levels aren't settled, since at a charge of −2 the whole cell rearranged. Started from the same rearrangement, the perfect supercell gains nothing that matters in PBEsol, so the rearrangement is the defect's own, and reaches too far for this cell.", "The study goes on without counting those runs of the defect, so none of the numbers below is settled. The states that are counted give no level in the gap.", "At a charge of 0, its 4 nearest In (at first 2.40 to 2.78 Å away) move by 0.5 to 0.8 Å inwards.", "Formation energy, not settled: −0.16 eV with the Fermi level in mid-gap (−0.16 eV at the valence-band top and −0.16 eV at the conduction-band bottom), under the conditions of growth that favour the defect most, with a chemical potential, counted from the element at 0 K, of −1.41 eV for S, in equilibrium with elemental In and solid InS from the Materials Project. Under the conditions that favour it least, it costs 0.38 eV more. Where the energy is below zero, the defect would form until it had moved the Fermi level. These energies put the crystal 159 meV per atom above its competing phases of other formulas, so it is taken as level with them, which narrows the chemical potentials' range or fixes them.", "At a charge of +1, 0 and −2 at least one starting structure didn't settle, or rearranged the whole cell, and is left out.", "These further numbers aren't settled. Another state at a charge of −2 isn't counted, since the whole cell rearranged. If it is counted, then by r²SCAN+rVV10's own states, at +2, +1, 0, −1 and −2, the uncounted state at a charge of −2 misses being stable by 0.11 eV.", "The remaining notes are on the crystal's structure and ground state.", "At its size, the gap in r²SCAN+rVV10 is typically 20 to 40% too narrow, by our tests, and can be under half the real one."]}, "run_times": {"this_property": ["Our DFT code, r²SCAN single point, 2 runs (4 atoms): 5 s (72 k-points) and 9 s (324 k-points) on 4 vCPUs (AMD EPYC).", "Our DFT code, r²SCAN single point with band energies, 2 runs (4 atoms, 243 k-points): 9 s (bands at 18 k-points) and 15 s (bands at 111 k-points) on 4 vCPUs (AMD EPYC).", "Our DFT code, HSE06 single point with band energies (4 atoms, 144 k-points, bands at 2 k-points): 43 s on 16 vCPUs (AMD EPYC).", "Our DFT code, r²SCAN single point with band energies (4 atoms, 196 k-points, bands at 4 k-points): 6 s on 4 vCPUs (AMD EPYC).", "Our DFT code, r²SCAN DFPT Γ-point phonons, permittivity and Born charges with their ground state (4 atoms, 144 k-points, further k-points of its own for the field's response): 44 s on 4 vCPUs (AMD EPYC).", "pydefect, finite-size charge corrections, 17 runs: 2 s each on 4 vCPUs, summing to 34 s.", "Its runs, timed or not, include those on the perfect crystal, and any on an element, but not those behind its hull of competing phases."]}}